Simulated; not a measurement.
{"property": "capture of carriers at a defect's level", "host": "Hf₀.₅Zr₀.₅O₂ in hafnia's polar orthorhombic form, with Hf and Zr in alternate (001) planes", "formula": "HfZrO4", "space_group": "Pc", "defect": "Al on a site of Zr next to F on a site of O", "symbol": "Al_Zr–F_O", "level": "(+1/0)", "lies_on": "site 1 of O's 4 kinds (1 Hf and 2 Zr at a mean 2.11 Å in the crystal)", "method": "Every value is calculated by DFT, and not measured, in our plane-wave PAW DFT code. Each is under its method's name: the screened hybrid HSE06; DD-r²SCAN, which is r²SCAN with a share of 1/ε∞ = 0.205 of unscreened exact exchange; the middle-range hybrid HISS; or plain r²SCAN, whose gap is too narrow. The cell has 144 sites, on r²SCAN's lattice, with one mean-value k-point and smooth cutoffs centred on 510 eV (HSE06 and HISS) and 570 eV (DD-r²SCAN and r²SCAN). Each charge's start came from a search of many sites, shapes and spins in r²SCAN and HSE06, on an earlier build. HSE06 relaxed those starts. To find two states that a downhill path joins, one charge's structure is then given the other charge and relaxed. Each method relaxed both states at those spins, and followed each along the line through the minima, with closed shells kept unpolarised. Lower electronic states were searched for at both minima's structures, and not at the other points. The points take a looser SCF tolerance than the default, which moved a test's energy by under 0.2 meV. Where the carrier leaves its orbital on the defect, the difference of the two curves is extended as a straight line. Levels have Kumagai and Oba's correction (Phys. Rev. B 89, 195205), and count from that method's own band edges. The ions beyond the cell are added, as a second vibration that a point charge displaces, to the relaxation energies, Huang–Rhys factors, light, barriers and cross-sections. Cross-sections follow Alkauskas, Yan and Van de Walle (Phys. Rev. B 90, 075202), on each method's anharmonic curves. All take HSE06's electron–phonon coupling with the bands within 26 meV of the edge, uncorrected for the cell's charge, and a point charge's Sommerfeld factor at HSE06's harmonic mean mass. That analysis is by our own code. There is no spin–orbit coupling, dispersion term, vibrational entropy or narrowing of the gap by vibrations.", "lab_check": {"result": "This kind missed most of the marks that were set before it was compared with measurements. Only its levels passed. The figures are HSE06's, mostly for Si, Ge and GaN, and no gate oxide or silicon nitride was checked.", "levels": "Passed in HSE06 and DD-r²SCAN, and missed in the other two. 55 of 57 were found, and missed by 0.13 eV on average (10% of the gap), and by up to 0.67. DD-r²SCAN's missed by 0.13, HISS's by 0.18 and r²SCAN's by 0.28. Differences within a host missed by 0.14 eV, which is 90% of their mean size, though those over 0.2 eV had the right sign in 93% of pairs. The only three in oxides (Ga₂O₃ and ZnO) were all about 0.4 eV too shallow (34 to 71% of their depth). HSE06's gaps of GaN and AlN are 8% too narrow, and the other hybrids' 5 to 16% too wide. Oxides' gaps may be further off.", "relaxation_energies": "Missed. 20 were too large by 0.17 eV on average (53% of the measured mean), as an offset and not a factor, and the other hybrids' were larger still. In GaN about 0.07 eV of that comes from how the measured ones are defined. Changes within a host were good to 28%, and those over 0.1 eV had the right sign in 96% of pairs. Ten phonon energies were 37% too low, largely as they leave out the ions beyond the cell.", "light": "Missed. All 16 energies were too low, by 0.45 eV on average (17%; DD-r²SCAN's missed by 12% and HISS's by 11%) and by up to 1.3 in ZnO, though changes over 0.2 eV within a host all had the right sign. Ten widths in GaN were within 11% on average, but their order was unreliable.", "cross_sections": "Missed badly. 30 of 44 got a value. The 16 that release under three times their relaxation energy were off by a median factor of 10, and by up to 10⁵. The other 14 were off by a median factor of about 6,000, and by up to 10¹⁰ or more, nearly all too low, as were all 7 at attractive centres.", "barriers": "Missed. The cross-sections' own had a value for only 11, which missed by 0.02 eV on average, or as much as their size. Of the 16 classical barriers on the curves, 8 were under 0.1 eV, and the rest were 0.12 to 2.3 eV. So a high barrier or a small cross-section here doesn't show that the real capture is slow."}, "known_error": "A random sample, of 69 levels of 25 defects, was repeated in HSE06 in a cell about twice as large, at one k-point. In gaps over 2 eV the levels moved by 0.3% of the gap on average, the relaxation energies by 1.5% of their mean and the barriers by 5% of theirs. In narrower gaps those were 1.3%, 7% and 27%, the last mostly in a few cases. Cross-sections typically moved under twofold, but at worst by over 10⁵ (in Ge). By the later, fuller set of those repeats, about one in nine distances between the minima, and one in seven Huang–Rhys factors, moved by 10% or more. Searching 26 crossings in all coordinates changed their barriers by about 20% of their mean, and lowered 5 by over 0.1 eV. In a small cell, VASP's HSE06 repeated 172 sums of the two relaxation energies to 0.3% of their mean in the wider gaps, and to 0.5% in the narrower. In one more it ended in another electronic state, and was 55% higher. A barrier that rests on an extended curve is rough. Searching 61 defects again, with three times the random moves, found a lower state at 7 of their 183 stable charges (4%).", "definitions": "Q is the mass-weighted distance along the straight line from the higher charge's minimum (x = 0) to the lower's (x = 1). A charge's relaxation energy is its energy at the other's structure above its own minimum. Its phonon energy is from the cell's curvature along Q about that minimum, and its Huang–Rhys factor counts the phonons in its relaxation. A barrier on the curves is the least classical energy at which the two states meet, with the carrier at its band's edge. Tunnelling or a crossing off the line can make a real activation energy far lower, and a repulsive centre's field adds to it. Marcus's is (released − λ)²/4λ, for the mean relaxation energy λ, where the two are within twofold. A capture is inverted if it releases more than the final charge's relaxation energy. Light's energies are vertical ones, between the level and that band's edge. They're given where they lie in the gap and both charges keep the carrier on the defect, and don't show that it glows. A width is at half height, for a Gaussian. It takes one vibration along the line for all those in the cell, and so is narrower than they would give wherever soft and stiff ones both take part. A cross-section is for direct capture by many phonons alone, into one final structure, and is the coefficient over √(3kT/m), with the density-of-states mass. It leaves out capture through excited or hydrogen-like states, other vibrations, Auger capture and light, so a real one can be far larger. The carrier is taken to be in its band, though many oxides trap holes by themselves. A host's atom between the sites, with an empty site beside it, has sometimes just swung aside by about 1 Å, with its bonds whole. A small v is a vacancy.", "notes_with_values_in_HSE06_unless_they_name_another_method": ["In this host HSE06 traps a hole with no defect, about 0.35 eV from its band's edge. So a defect binds one only by as much as its level is deeper than that.", "Some of these results are doubtful; see the notes after them."], "band_gap_eV": {"HSE06": 5.62, "DD-r²SCAN": 6.33, "HISS": 6.49, "r²SCAN": 4.47}, "level_above_valence_band_eV": {"HSE06": 0.52, "DD-r²SCAN": 0.93, "HISS": 1.03, "r²SCAN": -0.06}, "distance_between_the_minima_u½Å": {"HSE06": 3.16, "DD-r²SCAN": 3.29, "HISS": 3.42, "r²SCAN": 2.16}, "longest_move_of_an_atom_Å": {"HSE06": 0.16, "DD-r²SCAN": 0.17, "HISS": 0.17, "r²SCAN": 0.1}, "part_of_each_relaxation_energy_from_ions_beyond_the_cell_eV": 0.29, "states": [{"charge": 1, "net_spin_μB": 1, "structure_in_HSE06": "One Al lies 0.40 Å from a 7-fold site of Zr, with 5 O at 1.88 to 1.98 Å and 1 F at 1.97 Å. One F lies 0.35 Å from a 3-fold site of O, with 1 Al at 1.97 Å, 1 Hf at 2.41 Å, 1 Zr at 2.46 Å and 9 O at 2.53 to 2.96 Å. Those two atoms are 1.97 Å apart. Only an atom's twelve nearest neighbours are counted, and others may be as near as the last.", "relaxation_is_a_rough_one_from_an_extended_curve_in": "HSE06 and r²SCAN", "relaxation_energy_eV": {"HSE06": 0.98, "DD-r²SCAN": 1.04, "HISS": 1.3, "r²SCAN": 0.67}, "phonon_energy_meV": {"HSE06": 26, "DD-r²SCAN": 27, "HISS": 28, "r²SCAN": 22}, "Huang_Rhys_factor": {"HSE06": 30.0, "DD-r²SCAN": 32.0, "HISS": 40.0, "r²SCAN": 21.0}}, {"charge": 0, "net_spin_μB": 0, "structure_in_HSE06": "One Al lies 0.38 Å from a 7-fold site of Zr, with 5 O at 1.89 to 1.98 Å and 1 F at 1.98 Å. One F lies 0.34 Å from a 3-fold site of O, with 1 Al at 1.98 Å, 1 Hf at 2.40 Å, 1 Zr at 2.45 Å and 9 O at 2.53 to 2.96 Å. Those two atoms are 1.98 Å apart. Only an atom's twelve nearest neighbours are counted, and others may be as near as the last.", "relaxation_energy_eV": {"HSE06": 1.25, "DD-r²SCAN": 1.33, "HISS": 1.43, "r²SCAN": 0.82}, "phonon_energy_meV": {"HSE06": 30, "DD-r²SCAN": 29, "HISS": 30, "r²SCAN": 32}, "Huang_Rhys_factor": {"HSE06": 36.0, "DD-r²SCAN": 39.0, "HISS": 42.0, "r²SCAN": 20.0}}], "electron_capture": {"reaction": "Al_Zr–F_O(+1) + e⁻ → Al_Zr–F_O(0)", "centre": "attractive", "energy_released_eV": {"HSE06": 5.1, "DD-r²SCAN": 5.4, "HISS": 5.47, "r²SCAN": 4.53}, "barrier_rests_on_an_extended_curve_in": "DD-r²SCAN", "barrier_on_the_curves_eV": {"HSE06": "over 2.5", "DD-r²SCAN": "over 2.5", "HISS": "over 2.5", "r²SCAN": "over 2.5"}, "Marcus's_barrier_eV": {"HSE06": "over 2.5", "DD-r²SCAN": "over 2.5", "HISS": "over 2.5", "r²SCAN": "over 2.5"}, "emitted_light_eV": {"HSE06": 3.85, "DD-r²SCAN": 4.08, "HISS": 4.04, "r²SCAN": 3.71}, "its_width_at_0_K_eV": {"HSE06": 0.53, "DD-r²SCAN": 0.54, "HISS": 0.55, "r²SCAN": 0.51}, "doubts_on_the_cross_section": "In HSE06 the capture releases over three times its relaxation energy, where one vibration gives far too little, and other routes usually take over. An attractive centre often captures much faster through its hydrogen-like states.", "direct_multiphonon_cross_section_at_300_K_cm²": {"HSE06": "under 1e-24", "DD-r²SCAN": "under 1e-24", "HISS": "under 1e-24", "r²SCAN": "under 1e-24"}, "in_HSE06": {"coupling_eV_per_u½Å": 0.0082, "coupling_taken_at": "Al_Zr–F_O(+1)", "Sommerfeld_factor_at_300_K": 9.2}}, "hole_capture": {"reaction": "Al_Zr–F_O(0) + h⁺ → Al_Zr–F_O(+1)", "centre": "neutral", "energy_released_eV": {"HSE06": 0.52, "DD-r²SCAN": 0.93, "HISS": 1.03, "r²SCAN": -0.06}, "barrier_rests_on_an_extended_curve_in": "HSE06, DD-r²SCAN and r²SCAN", "barrier_on_the_curves_eV": {"HSE06": 0.07, "DD-r²SCAN": 0.01, "HISS": 0.02}, "Marcus's_barrier_eV": {"HSE06": 0.08, "DD-r²SCAN": 0.01, "HISS": 0.02, "r²SCAN": 0.22}, "absorbed_light_that_frees_the_carrier_eV": {"HSE06": 1.77, "DD-r²SCAN": 2.25, "HISS": 2.46, "r²SCAN": 0.76}, "doubts_on_the_cross_section": "A value over 1.7e-14 cm² passes what s-wave scattering allows at 300 K, so it only shows that the capture is very fast.", "direct_multiphonon_cross_section_at_300_K_cm²": {"HSE06": 4.5e-15, "DD-r²SCAN": 3.5e-14, "HISS": 2.7e-14, "r²SCAN": 7e-18}, "its_range_among_the_hybrids_in_decades": 0.9, "in_HSE06": {"coupling_eV_per_u½Å": 0.038, "coupling_taken_at": "Al_Zr–F_O(+1)", "Sommerfeld_factor_at_300_K": 1.0, "coefficient_at_300_K_cm³_per_s": 3.3e-08, "cross_section_cm²": {"150 K": 3.3e-15, "450 K": 5.4e-15}, "its_activation_energy_near_300_K_eV": 0.01}}, "agreement_between_methods": {"the_level_lies": {"in the gap's lower half": "HSE06, DD-r²SCAN and HISS", "outside the gap": "r²SCAN"}, "the_lower_barrier_on_the_curves_is": {"the hole's": "HSE06, DD-r²SCAN, HISS and r²SCAN"}, "the_electron's_capture_is": {"inverted": "HSE06, DD-r²SCAN, HISS and r²SCAN"}, "the_hole's_capture_is": {"not inverted": "HSE06, DD-r²SCAN, HISS and r²SCAN"}, "range_of_λ_among_the_hybrids_as_percent_of_its_mean": 20}, "atoms_in_HSE06": {"orbital_that_takes_the_carrier": "By Löwdin's projections at x = 0.5 and one k-point, which can make like atoms differ, it has 60% on O11 (mostly p), 10% on O9 (mostly p) and 6% on O10 (mostly p), and 82% on the half of the atoms that is furthest from the defect.", "bonds_and_near_distances_that_change_most_Å_from_+1_to_0": ["Zr2–O11 2.280 → 2.111", "O8–Hf3 2.133 → 2.259", "O11–Hf3 2.151 → 2.027", "Zr2–O12 2.196 → 2.302", "O11–Hf2 2.286 → 2.191", "O9–Hf4 2.208 → 2.128"], "columns": "atom | place at x = 0, in Å from the defect's middle | move to x = 1, in Å | moments at x = 0 and 1, in μB | Bader charges likewise", "nearest_atoms": ["Al1 | -0.53 0.69 0.46 | 0.00 0.01 -0.02 | 0.00 0.00 | 2.60 2.60", "F1 | 0.53 -0.69 -0.46 | 0.00 -0.01 -0.01 | 0.00 0.00 | -0.88 -0.88", "O1 | -0.81 -0.32 2.02 | -0.01 -0.02 -0.03 | 0.00 0.00 | -1.47 -1.47", "O2 | -1.55 1.99 1.48 | 0.01 0.00 0.00 | 0.00 0.00 | -1.45 -1.46", "O3 | 0.99 1.62 1.29 | -0.01 0.00 0.01 | 0.00 0.00 | -1.47 -1.47", "O4 | -1.98 -0.31 -0.43 | 0.00 0.01 -0.01 | 0.00 0.00 | -1.43 -1.44", "O5 | -1.16 1.92 -0.97 | 0.01 0.03 -0.02 | 0.00 0.00 | -1.46 -1.47", "Hf1 | 0.07 -2.04 -2.41 | 0.00 0.00 0.00 | 0.00 0.00 | 2.79 2.78", "Zr1 | 2.48 -1.99 0.26 | -0.01 0.00 0.01 | 0.00 0.00 | 2.74 2.74", "O6 | 1.36 -3.17 -1.07 | 0.00 0.00 0.00 | 0.00 0.00 | -1.39 -1.40", "O7 | 3.22 -0.33 -0.57 | 0.00 0.00 0.01 | 0.00 0.00 | -1.36 -1.36", "Hf2 | 0.05 2.94 -2.26 | 0.07 0.06 -0.04 | 0.00 0.00 | 2.78 2.79", "O8 | 4.00 7.11 -1.07 | -0.01 -0.02 0.00 | 0.00 0.00 | -1.38 -1.39", "O9 | -0.72 4.68 -3.11 | -0.09 0.03 0.01 | 0.08 0.00 | -1.34 -1.38", "O10 | 4.41 4.72 -3.09 | 0.06 0.00 -0.01 | 0.04 0.00 | -1.36 -1.38", "O11 | 1.80 4.13 -3.11 | 0.01 -0.04 -0.03 | 0.75 0.00 | -0.87 -1.37", "Hf3 | 2.78 5.86 -2.30 | -0.07 -0.14 -0.04 | 0.00 0.00 | 2.78 2.78", "Hf4 | -2.51 5.73 -2.35 | -0.01 0.00 -0.01 | 0.00 0.00 | 2.78 2.78", "Zr2 | 2.42 2.99 -4.99 | -0.02 0.06 0.10 | 0.00 0.00 | 2.74 2.74", "O12 | 4.00 2.03 -6.18 | 0.01 0.00 0.01 | 0.00 0.00 | -1.39 -1.39"]}, "curves_in_HSE06": {"columns": "x | Q in u½Å | the cell's energy in eV above its own minimum, of Al_Zr–F_O(+1) | of Al_Zr–F_O(0). Brackets mark a point that the curve leaves out, as one charge's electrons are changing their state there or before it, and a dash one that wasn't obtained.", "points": ["-1.74 | -5.51 | 2.604 | 6.647", "-1.29 | -4.06 | 1.403 | 4.699", "-0.85 | -2.68 | 0.604 | 3.135", "-0.42 | -1.33 | 0.148 | 1.900", "0.00 | 0.00 | 0.000 | 0.965", "0.25 | 0.79 | 0.050 | 0.552", "0.50 | 1.58 | 0.192 | 0.250", "0.75 | 2.37 | 0.403 | 0.064", "1.00 | 3.16 | (0.591) | 0.000", "1.37 | 4.34 | (0.738) | 0.149", "1.74 | 5.50 | – | 0.614", "2.10 | 6.65 | – | 1.416", "2.47 | 7.81 | – | 2.620"]}, "host_crystal": {"primitive_cell_Å": ["0.0000 5.0511 0.0000", "-0.0077 0.0000 5.0781", "5.2654 0.0000 -0.0080"], "supercell_matrix": [[-2, 1, -1], [1, -2, -1], [-1, -2, 1]], "nearest_image_Å": 12.5, "means_over_directions_in_r²SCAN": {"optical_permittivity": 4.88, "static_permittivity": 23.6, "mean_longitudinal_optical_phonon_meV": 83}, "masses_of_one_band_and_valley_in_HSE06": {"electron": {"density_of_states": 1.8, "harmonic_mean": 1.8}, "hole": {"density_of_states": 2.5, "harmonic_mean": 1.7}}}, "notes_on_the_results": {"notes_with_values_in_HSE06_unless_they_name_another_method": ["This Al_Zr–F_O(+1) lies 0.14 eV above the lowest that was found at that charge, which lies on site 2 of O's 4 kinds (2 Hf and 1 Zr at a mean 2.11 Å in the crystal). The level between the two charges' lowest states, which needs a change of site, is at 0.66 eV from the valence band's edge.", "The search for starts, in HSE06 or r²SCAN, met a state well under its own lowest Al_Zr–F_O(+1), at this charge or another, in which the host had rearranged further or another defect had formed. That state wasn't taken as a start.", "In DD-r²SCAN the carrier changes its orbital on the defect between the minima. The curves keep to one orbital, so barriers beyond that change are less sure.", "In r²SCAN the level lies outside the gap, so one of the two charges would give up its carrier to a band.", "With no defect, this host traps two holes in HSE06 as an O–O bond, and this level is little deeper than that, if at all. "]}, "run_times": ["HSE06 relaxation and search for lower electronic states in our DFT code, 4 runs (144 atoms): 30 to 55 s each on one H100.", "HSE06 in our DFT code: both charges' relaxations, the points of both curves, and the searches for lower electronic states (144 atoms): 235 s on one H100.", "HSE06 relaxation of the perfect supercell, and band edges in the primitive cell, in our DFT code (144 atoms): 24 s on one H200.", "HSE06 electron–phonon couplings with the band edges in our DFT code (144 atoms): 127 s on one H100.", "DD-r²SCAN in our DFT code: both charges' relaxations, the points of both curves, and the searches for lower electronic states (144 atoms): 281 s on one H100.", "DD-r²SCAN relaxation of the perfect supercell, and band edges in the primitive cell, in our DFT code (144 atoms): 31 s on one H200.", "HISS in our DFT code: both charges' relaxations, the points of both curves, and the searches for lower electronic states (144 atoms): 384 s on one H100.", "HISS relaxation of the perfect supercell, and band edges in the primitive cell, in our DFT code (144 atoms): 34 s on one H200.", "r²SCAN in our DFT code: both charges' relaxations, the points of both curves, and the searches for lower electronic states (144 atoms): 998 s on 32 vCPUs (Intel Xeon 6975P-C).", "r²SCAN relaxation of the perfect supercell, and band edges in the primitive cell, in our DFT code (144 atoms): 30 s on 32 vCPUs (AMD EPYC)."]}